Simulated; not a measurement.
{"material": "amorphous SiO₂/largely crystalline HfO₂ with an oxide layer of 50% B and 50% Sr", "family": "dipole layers between amorphous silica and largely crystalline hafnia", "design": {"dopant": "B", "codopant": "Sr", "share": 50}, "added_cations_1e14_per_cm2": {"B": 3.63, "Sr": 3.63}, "method": "Learned potentials made this structure. NEP89 quenched the two films, and PET-MAD relaxed them, and then, with every mass set to 25 u, melted the middle of the stack at 5000 K, held it at 3200 K for 4.5 ps, cooled it to 1400 K in 9 ps and then to 100 K, and relaxed it. r²SCAN at 500 eV (PAW, Γ point, dipole correction) then relaxed it for up to 12 steps, towards 0.12 eV/Å. Atoms tagged 0 stayed where the potentials put them, and those tagged 2 moved as one body. The undoped stacks' and crystalline oxides' values were calculated beforehand in the DFT code, with the same PAW files. A threshold shift is the vacuum step of a blank, which is the same stack with a layer of HfO₂, less this stack's.", "check_against_measurements": "This method missed its check: for six elements, differences between mean shifts were 0.32 V off, where 0.25 was allowed and predicting no change gives 0.44. That supports a large change's direction, and not its size. The other quantities are unchecked. No measured shift was compared for B. Measured with Sr alone, in other stacks: the most negative of five caps of unknown dose (Kirsch et al., Applied Physics Letters, 2008), whose shifts were 0.25 to 0.6 V in size (Sivasubramani et al., VLSI Symposium 2007).", "limits": "There is no silicon channel, gate metal or fixed charge, and the layer was put at the interface by hand. The potentials have no explicit long-range electrostatics. PET-MAD's energies favour large dipoles more than r²SCAN's do, so it probably exaggerates differences between layers. The slab's free faces can set its gap. The melt's height is fixed by an assumed volume for each oxide, which the added thickness mostly repeats.", "note": "This is one small glass. Its step scatters from glass to glass by 0.6 to 1.2 V, depending on the layer, so only the mean of many is a prediction. A state's shares are as the DFT code divides it among the atoms, and another division would give other shares.", "zero_of_the_shifts": "The blank only adds HfO₂ to HfO₂, which should shift nothing, yet its vacuum step lies 0.26 ± 0.05 V from that of the stack with no layer, for an unknown cause. So the zero of these shifts is unsure by about that much, and those from the blank were mostly more negative than the measured ones.", "threshold_shift_of_all_cells_V": {"mean": -0.779, "standard_error": 0.09, "cells": 127, "mean_from_the_stack_with_no_layer": -0.516}, "r2SCAN": {"vacuum_step_hafnia_less_silica_eV": -0.719, "slab_gap_eV": 4.304, "highest_filled_state_shares": {"Si": 0.0, "O": 0.92, "Hf": 0.07, "B": 0.0, "Sr": 0.01}, "lowest_empty_state_shares": {"Si": 0.0, "O": 0.4, "Hf": 0.6, "B": 0.0, "Sr": 0.0}, "threshold_shift_V": -1.122, "largest_force_left_eV_per_angstrom": 0.091, "dopants": {"B": {"effective_coordination_number": 2.9, "oxygen_bond_angstrom": 1.373, "share_of_its_oxygens_on_Si": 0.42, "share_of_its_oxygens_on_Hf": 0.5}, "Sr": {"effective_coordination_number": 4.64, "oxygen_bond_angstrom": 2.507, "share_of_its_oxygens_on_Si": 0.24, "share_of_its_oxygens_on_Hf": 0.71}}, "Si_O_Si_bridges": 44, "oxygens_on_one_Si": 8, "O_O_bonds": 0}, "structure_from_the_learned_potentials": {"cell_angstrom": [10.5, 10.5, 29.0], "elements": "Si O O O O Si Si O O O Si O Si O O Si Si O Si Si O O O O O O O Si O O Si O O O O O O O Si O Si Si O O Si O Si O O O O Si O O O O Si O O O Si O O Si O O Si O O Si Si Si O O O O Hf O O Hf Hf O O O O O Hf O O O O O Hf O O O Hf O O O O O O Hf O O Hf Hf Hf O O O O O Hf O O Hf Hf Hf O O Hf O O Hf O O O O Hf Hf O O Hf O Hf O Hf Hf O Hf Hf O B B O O O B O Sr O O B O Sr Sr O O O Sr", "tags": "111110100100100011010101010011010011110010011010100100100001111001011011112111211211121112121122212211112122121221111112222221212122112222122222111111111111111111", "positions_angstrom": [[5.382, 2.753, 12.958], [5.599, 10.159, 14.025], [2.246, 8.58, 11.367], [10.307, 9.659, 11.796], [7.832, 4.921, 12.572], [1.683, 9.349, 5.911], [9.065, 7.151, 9.524], [3.358, 4.165, 8.507], [4.925, 0.256, 5.669], [8.582, 8.664, 10.071], [9.61, 0.079, 6.096], [5.833, 0.377, 8.136], [2.876, 1.915, 11.448], [0.012, 7.313, 8.788], [5.95, 8.423, 5.339], [5.747, 9.278, 8.405], [8.65, 2.436, 9.942], [1.944, 3.223, 11.697], [7.364, 8.308, 6.184], [4.319, 9.967, 14.964], [2.105, 6.207, 7.755], [10.454, 4.669, 12.355], [8.967, 1.576, 5.918], [5.475, 3.963, 11.893], [4.511, 8.769, 7.46], [5.512, 8.569, 9.851], [7.072, 8.589, 7.767], [4.584, 9.181, 5.866], [8.675, 0.922, 10.579], [2.005, 0.634, 11.893], [1.116, 0.447, 8.216], [4.075, 1.922, 12.526], [8.209, 4.13, 6.608], [3.106, 8.949, 5.188], [9.345, 6.834, 13.564], [2.905, 9.424, 14.232], [1.887, 0.378, 17.932], [6.703, 1.812, 12.974], [8.014, 2.541, 6.84], [8.266, 6.064, 8.508], [8.791, 9.888, 11.162], [0.682, 6.831, 7.383], [0.907, 7.991, 6.305], [7.541, 3.537, 10.421], [7.06, 0.3, 13.591], [1.533, 2.036, 8.201], [6.809, 4.681, 11.32], [8.243, 2.182, 8.411], [1.438, 5.12, 10.076], [2.145, 10.183, 7.223], [6.48, 2.259, 6.432], [1.318, 9.857, 11.182], [10.131, 0.107, 7.653], [10.202, 5.732, 6.727], [6.273, 6.093, 10.681], [7.892, 6.78, 6.014], [8.597, 5.654, 6.958], [3.987, 2.076, 7.241], [8.492, 9.428, 5.776], [9.218, 6.303, 10.871], [0.69, 4.043, 11.043], [3.847, 6.42, 9.669], [10.127, 3.101, 10.233], [5.31, 1.259, 6.873], [0.48, 10.253, 5.217], [3.429, 1.929, 9.918], [3.064, 2.584, 8.439], [1.177, 10.268, 9.648], [4.3, 7.483, 11.942], [2.675, 5.5, 9.074], [5.011, 7.152, 10.531], [9.232, 5.805, 12.416], [10.06, 2.717, 16.962], [5.695, 3.45, 19.276], [1.972, 9.306, 21.998], [7.304, 1.866, 18.27], [1.312, 2.023, 16.348], [3.351, 0.84, 15.314], [8.971, 9.306, 21.997], [3.794, 9.664, 18.193], [1.759, 6.761, 19.729], [3.723, 8.979, 23.811], [4.978, 8.466, 19.067], [1.262, 5.894, 17.93], [0.328, 0.047, 20.165], [1.968, 1.333, 21.797], [0.038, 4.044, 18.496], [0.255, 5.331, 20.175], [10.468, 7.874, 19.712], [5.471, 4.054, 21.997], [7.97, 0.549, 14.864], [8.972, 4.058, 22.0], [5.764, 6.786, 19.584], [3.696, 0.137, 20.115], [3.721, 1.287, 23.751], [0.22, 6.539, 23.761], [3.723, 10.418, 22.28], [8.95, 5.382, 17.962], [7.222, 6.538, 23.756], [1.973, 4.057, 21.995], [2.284, 8.388, 18.751], [7.218, 0.332, 20.208], [0.34, 7.934, 16.91], [5.551, 1.476, 19.641], [0.224, 3.728, 23.81], [4.629, 9.168, 16.301], [5.471, 7.833, 23.387], [0.221, 10.42, 22.281], [7.262, 3.996, 18.179], [7.22, 3.728, 23.812], [8.765, 3.389, 19.373], [0.221, 8.981, 23.81], [8.969, 1.334, 21.8], [3.581, 5.682, 19.897], [3.962, 4.162, 18.498], [5.576, 5.554, 18.066], [7.716, 9.883, 12.394], [8.949, 1.361, 19.567], [8.893, 6.579, 19.621], [8.971, 7.834, 23.387], [8.973, 6.585, 21.803], [3.723, 6.537, 23.759], [5.471, 2.582, 23.386], [5.469, 1.333, 21.8], [0.221, 1.287, 23.753], [2.036, 1.524, 19.695], [7.22, 8.979, 23.811], [0.346, 2.515, 19.791], [5.469, 6.581, 21.803], [7.484, 7.774, 19.046], [8.972, 2.582, 23.386], [1.971, 7.835, 23.39], [1.109, 3.034, 14.787], [7.269, 5.414, 20.187], [0.222, 5.172, 22.288], [5.472, 9.304, 21.995], [3.722, 5.171, 22.285], [7.222, 1.286, 23.757], [0.396, 9.38, 18.42], [7.222, 5.169, 22.285], [1.97, 6.585, 21.806], [1.972, 2.582, 23.382], [7.223, 10.42, 22.283], [3.721, 3.728, 23.81], [5.45, 3.629, 15.742], [2.287, 0.04, 14.825], [3.613, 2.701, 19.876], [2.236, 6.82, 12.946], [4.354, 3.76, 16.529], [2.906, 7.597, 12.13], [6.767, 3.671, 16.13], [0.567, 8.157, 14.301], [1.354, 6.233, 15.594], [2.034, 3.212, 17.916], [0.977, 6.695, 16.772], [5.12, 3.463, 14.38], [8.871, 2.948, 14.801], [2.544, 4.78, 14.156], [1.023, 0.218, 15.162], [9.332, 0.017, 18.034], [4.976, 0.746, 17.914], [7.14, 10.12, 17.165]]}, "structure_after_r2SCAN": {"cell_angstrom": [10.5, 10.5, 29.0], "elements": "Si O O O O Si Si O O O Si O Si O O Si Si O Si Si O O O O O O O Si O O Si O O O O O O O Si O Si Si O O Si O Si O O O O Si O O O O Si O O O Si O O Si O O Si O O Si Si Si O O O O Hf O O Hf Hf O O O O O Hf O O O O O Hf O O O Hf O O O O O O Hf O O Hf Hf Hf O O O O O Hf O O Hf Hf Hf O O Hf O O Hf O O O O Hf Hf O O Hf O Hf O Hf Hf O Hf Hf O B B O O O B O Sr O O B O Sr Sr O O O Sr", "tags": "111110100100100011010101010011010011110010011010100100100001111001011011112111211211121112121122212211112122121221111112222221212122112222122222111111111111111111", "positions_angstrom": [[5.481, 2.682, 12.966], [5.601, 10.024, 13.888], [2.262, 8.563, 11.352], [10.333, 9.671, 11.765], [7.831, 4.981, 12.563], [1.683, 9.349, 5.911], [9.072, 7.144, 9.525], [3.358, 4.165, 8.507], [4.925, 0.256, 5.669], [8.6, 8.665, 10.027], [9.61, 0.079, 6.096], [5.833, 0.377, 8.136], [2.909, 1.911, 11.456], [0.012, 7.313, 8.788], [5.95, 8.423, 5.339], [5.747, 9.278, 8.405], [8.661, 2.428, 9.943], [1.949, 3.202, 11.683], [7.364, 8.308, 6.184], [4.39, 9.799, 14.898], [2.105, 6.207, 7.755], [10.444, 4.637, 12.338], [8.967, 1.576, 5.918], [5.528, 3.93, 11.935], [4.511, 8.769, 7.46], [5.516, 8.562, 9.845], [7.072, 8.589, 7.767], [4.584, 9.181, 5.866], [8.689, 0.916, 10.576], [2.057, 0.614, 11.891], [1.116, 0.447, 8.216], [4.101, 1.954, 12.545], [8.209, 4.13, 6.608], [3.106, 8.949, 5.188], [9.42, 6.84, 13.556], [2.958, 9.294, 14.172], [2.184, 0.167, 17.917], [6.747, 1.674, 12.92], [8.014, 2.541, 6.84], [8.266, 6.064, 8.508], [8.822, 9.87, 11.127], [0.682, 6.831, 7.383], [0.907, 7.991, 6.305], [7.566, 3.534, 10.432], [7.077, 0.158, 13.542], [1.533, 2.036, 8.201], [6.829, 4.682, 11.328], [8.243, 2.182, 8.411], [1.436, 5.104, 10.063], [2.145, 10.183, 7.223], [6.48, 2.259, 6.432], [1.348, 9.848, 11.175], [10.131, 0.107, 7.653], [10.202, 5.732, 6.727], [6.262, 6.067, 10.654], [7.892, 6.78, 6.014], [8.597, 5.654, 6.958], [3.987, 2.076, 7.241], [8.492, 9.428, 5.776], [9.242, 6.315, 10.874], [0.695, 4.03, 11.037], [3.838, 6.424, 9.672], [10.144, 3.081, 10.218], [5.31, 1.259, 6.873], [0.48, 10.253, 5.217], [3.45, 1.928, 9.917], [3.064, 2.584, 8.439], [1.207, 10.266, 9.64], [4.322, 7.482, 11.937], [2.675, 5.5, 9.074], [5.02, 7.142, 10.524], [9.254, 5.804, 12.42], [10.447, 2.441, 16.994], [6.029, 3.205, 19.327], [2.29, 9.065, 21.999], [7.618, 1.622, 18.26], [1.761, 1.899, 16.346], [3.46, 0.688, 15.271], [9.288, 9.065, 21.997], [4.075, 9.441, 18.177], [2.064, 6.534, 19.734], [4.04, 8.739, 23.812], [5.375, 8.216, 18.84], [1.587, 5.677, 17.919], [0.646, -0.187, 20.161], [2.285, 1.092, 21.797], [0.347, 3.801, 18.514], [0.572, 5.093, 20.174], [10.784, 7.638, 19.712], [5.789, 3.813, 21.997], [7.977, 0.319, 14.838], [9.29, 3.817, 22.001], [6.078, 6.562, 19.58], [4.021, -0.126, 20.103], [4.038, 1.046, 23.752], [0.538, 6.298, 23.762], [4.04, 10.178, 22.281], [9.265, 5.132, 17.967], [7.539, 6.297, 23.757], [2.29, 3.817, 21.996], [2.605, 8.175, 18.81], [7.528, 0.079, 20.197], [0.662, 7.724, 16.933], [5.862, 1.231, 19.645], [0.542, 3.487, 23.811], [4.719, 8.982, 16.208], [5.789, 7.593, 23.387], [0.538, 10.18, 22.282], [7.564, 3.757, 18.189], [7.538, 3.487, 23.813], [9.074, 3.146, 19.379], [0.538, 8.741, 23.81], [9.287, 1.093, 21.801], [3.917, 5.473, 19.91], [4.292, 3.921, 18.56], [5.911, 5.304, 18.081], [7.734, 9.782, 12.328], [9.256, 1.118, 19.563], [9.211, 6.336, 19.633], [9.288, 7.593, 23.388], [9.29, 6.344, 21.803], [4.04, 6.297, 23.759], [5.788, 2.341, 23.387], [5.786, 1.092, 21.801], [0.538, 1.047, 23.754], [2.342, 1.293, 19.713], [7.537, 8.738, 23.812], [0.654, 2.277, 19.82], [5.787, 6.34, 21.804], [7.817, 7.54, 19.058], [9.289, 2.342, 23.387], [2.288, 7.594, 23.391], [1.483, 2.951, 14.825], [7.579, 5.185, 20.177], [0.539, 4.932, 22.288], [5.79, 9.063, 21.995], [4.04, 4.931, 22.286], [7.54, 1.046, 23.758], [0.704, 9.17, 18.433], [7.54, 4.929, 22.286], [2.288, 6.344, 21.806], [2.289, 2.342, 23.383], [7.54, 10.18, 22.284], [4.039, 3.488, 23.811], [5.739, 3.396, 15.778], [2.36, -0.085, 14.764], [3.942, 2.445, 19.916], [2.247, 6.718, 12.84], [4.683, 3.424, 16.623], [2.916, 7.555, 12.087], [7.066, 3.438, 16.12], [0.713, 7.983, 14.379], [1.728, 6.102, 15.583], [2.361, 3.021, 17.996], [1.324, 6.499, 16.78], [5.338, 3.35, 14.42], [9.17, 2.48, 14.954], [2.809, 4.718, 14.047], [1.115, 0.141, 15.125], [9.6, -0.263, 18.046], [5.276, 0.511, 17.906], [7.378, 9.727, 17.292]]}, "run_times": ["melt and quench of 2 cells with the learned potential PET-MAD, 64 runs (162 atoms): 2,868 to 6,389 s each on 4 vCPUs (AMD EPYC).", "r²SCAN relaxation, 128 runs (162 atoms): 114 to 1,656 s each on 16 vCPUs (AMD EPYC, Intel Xeon).", "HSE06 single point, 4 runs (162 atoms): 556 to 766 s each on 16 vCPUs (AMD EPYC, Intel Xeon)."]}